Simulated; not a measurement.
{"formula": "AgTe", "space_group": "Pnma", "property": "relaxed structure and ground state", "method": {"name": "r²SCAN", "program": "ABINIT 10.8.3", "in_general": "The crystal is relaxed with density functional theory in ABINIT, a plane-wave PAW code, using r²SCAN, a meta-GGA functional, with spin. DFT starts from a learned potential's guess (PET-MAD or PET-OMat) where that lies near the starting structure, and from the starting structure too where the guess goes far. A few collinear magnetic orders are tried wherever a moment survives, and the relaxation keeps the starting symmetry unless such an order lowers it. All this is at 0 K, for perfectly ordered crystals, without zero-point energy, spin–orbit coupling, a Hubbard U or long-range dispersion forces. ABINIT's PAW files are the JTH set, which was made with PBE.", "caveats": ["Spin–orbit coupling, which is left out, may narrow or close this gap. In our tests on 257 tellurides, pooled over methods from PBE and r²SCAN to hybrids and G₀W₀, it took 0.2 eV off the gap in the median, and up to 0.6."]}, "structure": {"cell": {"a": 20.045, "b": 8.989, "c": 4.759}, "sites": [["Ag", "4c", 0.0582, 0.25, 0.2093], ["Ag", "4c", 0.3447, 0.25, 0.206], ["Ag", "8d", 0.0704, 0.0019, 0.5933], ["Te", "4c", 0.2399, 0.25, 0.8088], ["Te", "4c", 0.4775, 0.25, 0.8019], ["Te", "8d", 0.158, 0.0218, 0.0545]], "relaxed_in": "r²SCAN", "starting_structure": "a measured one from the Crystallography Open Database", "before_relaxation": {"space_group": "Pnma", "cell": {"a": 20.1, "b": 8.882, "c": 4.614}, "sites": [["Ag", "4c", 0.0513, 0.25, 0.1669], ["Ag", "4c", 0.3442, 0.25, 0.2433], ["Ag", "8d", 0.0656, 0.0201, 0.6499], ["Te", "4c", 0.2368, 0.25, 0.851], ["Te", "4c", 0.4664, 0.25, 0.8417], ["Te", "8d", 0.1578, 0.0228, 0.0999]]}}, "values": {"volume_Å3_per_atom": 26.8, "density_g_per_cm3": 7.3, "formation_energy_eV_per_atom": -0.062, "band_gap_eV": 0.52, "least_direct_gap_eV": 0.52, "magnetic_order": "none"}, "measured": ["Measured at an unlisted temperature: a = 20.100 Å, b = 8.882 Å and c = 4.614 Å (Bindi et al., American Mineralogist 89, 1043, 2004; COD 9003495). The relaxed volume is 4.1% larger. In the measured cell, the relaxed fractional coordinates put the farthest atom 0.32 Å from its measured place. One Ag atom's 2 nearest Ag in the measured crystal lie at a mean of 3.04 Å, and in the relaxed one the same atoms lie at a mean of 2.88 Å. Either the calculation or the measurement may be at fault, since published coordinates are often much less sure than the cell."], "notes_on_the_results": {"notes": ["Relaxed AgTe: space group Pnma, 32 atoms in the primitive cell, 26.80 Å³ per atom, 7.30 g/cm³", "Neighbours: Ag1 has 4 Te (1 at 2.83, 1 at 2.92 and 2 at 2.96 Å) and 4 Ag (2 at 2.89 and 2 at 3.56 Å). Ag2 has 5 Te at 2.83 to 3.56 Å and 2 Ag at 2.88 Å [3 more Te at 3.89 to 3.95 Å]. Ag3 has 4 Te (2 at 2.82, 1 at 2.95 and 1 at 3.11 Å) and 4 Ag (3 at 2.88 to 2.96 and 1 at 3.56 Å). Te1 has 2 Ag at 2.83 and 3.56 Å and 2 Te at 2.88 Å. Te2 has 7 Ag at 2.82 to 3.28 Å. Te3 has 4 Ag at 2.82 to 3.11 Å and 1 Te at 2.88 Å.", "Formation energy: −0.062 eV per atom, from fcc Ag (space group Fm-3m) and trigonal Te (space group P3_121).", "Magnetism: no moments survive from a start with parallel spins.", "Band gap (r²SCAN): 0.52 eV, direct, at Γ. The valence bands are as high at a point near k = (0, 0, 0.1), to within 0.01 eV. Spin–orbit coupling, which is left out, may narrow or close this gap. In our tests on 257 tellurides, pooled over methods from PBE and r²SCAN to hybrids and G₀W₀, it took 0.2 eV off the gap in the median, and up to 0.6. Here k is in the reciprocal axes of the conventional cell."]}, "run_times": {"this_calculation": ["The learned potential PET-MAD, first guess at the structure, which DFT may not use (32 atoms): 17 s on 4 vCPUs (Intel Xeon).", "ABINIT, r²SCAN single point, 3 runs (32 atoms): from 14 min (30 k-points) to 24 min (48 k-points) on 16 vCPUs (AMD EPYC), summing to 61 min.", "The learned potential PET-OMat, finite-difference Hessian to precondition DFT's relaxation (32 atoms): 10 s on 4 vCPUs (Intel Xeon).", "ABINIT, r²SCAN relaxation (32 atoms, 12 k-points, 7 steps): 56 min on 16 vCPUs (AMD EPYC).", "ABINIT, r²SCAN single point with band energies (32 atoms, 30 k-points, bands at 86 k-points): 45 min on 16 vCPUs (AMD EPYC).", "Together these used 43 vCPU-hours."]}}